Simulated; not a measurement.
{"formula": "MnP3O9", "space_group": "P-1", "property": "effective masses", "method": {"name": "r²SCAN+U without spin–orbit coupling or phonons, as the bare bands' conductivity masses, averaged over each edge's carriers at 300 K", "program": "The DFT code and BoltzTraP2 26.3.1"}, "notes": ["A carrier's mass is the harmonic mean over directions.", "The distance to the next band is the least at one k-point, among the states within 0.1 eV of the edge.", "The moments are held in their order, which a real crystal may have lost at 300 K. Another order, even of nearly the same energy, can halve or double a heavy mass.", "Values are capped at 50 mₑ. A heavier mass is only rough, and the interpolation's noise can make it far too light.", "These masses can depend strongly on the U, and with the same U two codes differed by a quarter in one of our tests. Real carriers in such a crystal may hop as small polarons, which are left out.", "Coordinates of k are in the reciprocal axes of the conventional cell.", "The remaining notes are on the crystal's structure and ground state.", "In our tests on oxides, the gap in r²SCAN with a U missed measured ones by 0.5 eV on average, and was about as often too wide as too narrow.", "r²SCAN+U can choose the wrong magnetic order, or give one to a crystal that really has none."], "caution": "Some of these results are doubtful; see the notes after them.", "structure": {"cell": {"a": 6.699, "b": 6.995, "c": 7.173, "alpha": 95.05, "beta": 102.7, "gamma": 92.82}, "sites": [["Mn", "2i", 0.1028, 0.1694, 0.352], ["P", "2i", 0.0963, 0.6649, 0.3007], ["P", "2i", 0.2159, 0.1351, 0.9487], ["P", "2i", 0.4613, 0.3088, 0.7137], ["O", "2i", 0.0629, 0.2993, 0.8936], ["O", "2i", 0.0594, 0.8128, 0.4552], ["O", "2i", 0.0834, 0.4589, 0.3245], ["O", "2i", 0.1341, 0.9456, 0.8357], ["O", "2i", 0.2612, 0.1336, 0.1627], ["O", "2i", 0.35, 0.1754, 0.5394], ["O", "2i", 0.303, 0.7386, 0.254], ["O", "2i", 0.4209, 0.2047, 0.8978], ["O", "2i", 0.4261, 0.5126, 0.7278]], "relaxed_in": "r²SCAN+U (U = 1.7 eV on Mn)", "starting_structure": "a calculated one from the Materials Project"}, "values": {"electron_mass_mₑ": 13, "electron_masses_by_direction_mₑ": {"at 8° from c": 5.1, "at 8° from the normal to the bc plane": 37, "at 4° from the normal to the ac plane": "over 50"}, "electron_density_of_states_mass_mₑ": 16, "effective_density_of_conduction_states_at_300_K_per_cm3": 1.6e+21, "conduction_bottom_at": "near k = (0.27, −0.31, 0.43)", "distance_to_the_next_conduction_band_of_its_spin_eV": 2.1, "hole_mass_mₑ": 27, "hole_masses_by_direction_mₑ": {"at 6° from a": 15, "at 6° from the normal to the ac plane": 30, "at 7° from the normal to the ab plane": "over 50"}, "hole_density_of_states_mass_mₑ": 12, "effective_density_of_valence_states_at_300_K_per_cm3": 1e+21, "valence_top_at": "zone-boundary point k = (0, 0.5, −0.5)", "distance_to_the_next_valence_band_of_its_spin_eV": 0.09}, "ground_state": {"method": "r²SCAN+U", "program": "dft", "energy_above_hull_meV_per_atom": 53, "magnetic_order": "antiferromagnetic"}, "notes_on_the_results": {"notes": ["Electrons, whose edge lies at a point near k = (0.27, −0.31, 0.43): 5.13 mₑ at 8° from c, 37.3 at 8° from the normal to the bc plane and 570 at 4° from the normal to the ac plane, with a harmonic mean of 13.4. Their density-of-states mass, with all bands and valleys, is 15.8 mₑ. At the edge's own wavevector, the next band of its spin lies 2.19 eV higher. Among the states within 0.1 eV of the edge, that vertical distance falls to about 2.10 eV.", "Holes, whose edge lies at the zone-boundary point k = (0, 0.5, −0.5): 15.1 mₑ at 6° from a, 29.8 at 6° from the normal to the ac plane and 100 at 7° from the normal to the ab plane, with a harmonic mean of 27.4. Their density-of-states mass, with all bands and valleys, is 12.0 mₑ. At the edge's own wavevector, the next band of its spin lies 0.19 eV lower. Among the states within 0.1 eV of the edge, that vertical distance falls to about 0.09 eV.", "HSE06 puts the conduction bottom at zone-boundary point k = (0.5, 0.5, −0.5), so the electrons' masses may differ from these.", "The gap of these bands, 1.94 eV, is well under HSE06's, 3.47, but HSE06 can overstate the gaps of such compounds, so either may be the nearer.", "The remaining notes are on the crystal's structure and ground state.", "The crystal's relaxation moved far from the starting structure.", "The crystal lies 53 meV per atom above another structure of this formula, one from the Materials Project in space group Pccn."], "on_the_method": {"known_error": "We have no test on magnets or on bands as narrow as its electrons' and holes', whose masses depend strongly on the functional and the U, and whose real carriers often hop as small polarons."}}, "run_times": {"this_property": ["r²SCAN+U single point with band energies, 5 runs (26 atoms, 144 k-points, spin-polarised): from 36 s (bands at 1 k-point) to 4.2 min (bands at 320 k-points) on 16 vCPUs, summing to 12 min.", "BoltzTraP2, band interpolation and Boltzmann transport (26 atoms, 10 bands, 362 irreducible k-points): 4 s on 4 vCPUs (AMD EPYC).", "Together these used 3.1 vCPU-hours."]}}